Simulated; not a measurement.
{"formula": "SrCuCrSe3", "space_group": "Cmcm", "property": "relaxed structure and formation energy", "method": {"name": "r²SCAN", "program": "dft", "known_error": "On magnetic metals in our tests, it missed measured formation enthalpies by 0.08 eV per atom and volumes by 2% on average. Its competing phases and elements may have used any of our builds. Put on one zero, their energies agreed within 0.13 meV per atom in nine of ten, but about one magnetic run in fifty ended in another state."}, "notes": ["A learned potential took the relaxation's first steps, and DFT finished it. No distortion of lower symmetry was looked for, except any that an order of spins or orbitals brings, so the crystal may be unstable against one.", "The hull is built from a list of measured and predicted phases of these elements, in the same method. Most of those were relaxed by a learned potential and then loosely by DFT, which in a few left the potential's cell as it was.", "In our tests the cohesive energies of 22 transition metals missed by 0.4 eV per atom on average, and a compound carries its elements' errors in proportion.", "A label such as Se1 counts that element's sites, in the structure's order.", "Our list of phases has no other structure of this formula, so none was compared.", "r²SCAN can give a metal moments that are too large, or that the real one lacks, and can choose the wrong order."], "caution": "Some of these results are doubtful; see the notes after them.", "structure": {"cell": {"a": 3.936, "b": 13.107, "c": 9.918}, "sites": [["Sr", "4c", 0, 0.2455, 0.25], ["Cu", "4c", 0, 0.5336, 0.25], ["Cr", "4a", 0, 0, 0], ["Se", "4c", 0, 0.9287, 0.25], ["Se", "8f", 0, 0.3706, 0.5445]], "relaxed_in": "r²SCAN", "before_relaxation": {"source": "a calculated one from the Open Quantum Materials Database", "space_group": "Cmcm", "cell": {"a": 3.937, "b": 13.147, "c": 9.892}, "sites": [["Sr", "4c", 0, 0.2433, 0.25], ["Cu", "4c", 0, 0.5343, 0.25], ["Cr", "4a", 0, 0, 0], ["Se", "4c", 0, 0.9277, 0.25], ["Se", "8f", 0, 0.3711, 0.5413]]}}, "values": {"formation_energy_eV_per_atom": -1.141, "energy_above_hull_meV_per_atom": 65, "cohesive_energy_eV_per_atom": 3.93, "band_gap_eV": 0.0, "states_at_fermi_level_per_eV_per_atom": 0.05, "unenhanced_sommerfeld_coefficient_mJ_per_K2_per_mol_of_atoms": 0.13, "density_g_per_cm3": 5.71, "volume_Å3_per_atom": 21.32, "magnetic_order": "ferromagnetic", "kind_of_order_is_decided_in_this_method": false, "net_moment_μB_per_formula_unit": 3.0, "dimensions_of_bonding": 3, "is_polar": false, "nearest_neighbours_Å": {"Cu–Se": 2.39, "Cr–Se": 2.63, "Sr–Se": 3.1}, "neighbours": {"Sr": "8 Se (2 at 3.10, 4 at 3.22 and 2 at 3.35 Å)", "Cu": "4 Se (2 at 2.39 and 2 at 2.40 Å) [CuSe₄ tetrahedron, angles 107 to 117°]", "Cr": "6 Se (4 at 2.63 and 2 at 2.65 Å) [CrSe₆ octahedron, angles 83 to 97°]", "Se1": "2 Cu at 2.40 Å (110° apart), 2 Cr at 2.65 Å and 2 Sr at 3.10 Å", "Se2": "1 Cu at 2.39 Å, 2 Cr at 2.63 Å and 3 Sr (2 at 3.22 and 1 at 3.35 Å)"}, "shortest_distances_of_other_pairs_Å": {"Cu–Cr": 3.2, "Sr–Cu": 3.4, "Sr–Sr": 3.94, "Cu–Cu": 3.94, "Cr–Cr": 3.94}, "lowest_mixture_of_other_formulas": [{"formula": "CuCr2Se4", "space_group": "Fd-3m", "share_of_atoms": 0.583, "formation_energy_eV_per_atom": -0.709, "structure_is_from": "the Materials Project"}, {"formula": "SrSe", "space_group": "Fm-3m", "share_of_atoms": 0.333, "formation_energy_eV_per_atom": -2.376, "structure_is_from": "the Materials Project"}, {"formula": "Cu", "share_of_atoms": 0.083}], "energy_above_that_mixture_meV_per_atom": 65}, "notes_on_the_results": {"notes": ["The states at the Fermi level are averaged over about 0.1 eV. Its bands overlap so little that this average may be what gives it most of them, so they and the Sommerfeld coefficient are only rough.", "Through its 8 Se, Sr shares faces with 2 Sr, edges with 4 Sr, 3 Cu and 6 Cr, and corners with 4 Cu and 4 Cr. Through its 4 Se, Cu shares edges with 3 Sr and 4 Cr, and corners with 4 Sr and 2 Cu (Cu–Se–Cu 110°). Through its 6 Se, Cr shares edges with 6 Sr, 4 Cu and 2 Cr, and corners with 4 Sr and 2 Cr (Cr–Se–Cr 139°).", "The formation energy is relative to fcc Sr (ferromagnetic in r²SCAN, unlike the real metal; the moments lower that metal by about 8 meV per Sr atom), fcc Cu, antiferromagnetic bcc Cr and trigonal Se.", "The magnetic order is undecided, since the lowest states are too close to rank with confidence.", "It has no gap, as the valence and conduction bands overlap, by at least 0.06 eV.", "Its bands, in r²SCAN, touch or overlap only slightly, and that functional can close a real gap."]}, "run_times": {"relaxation_and_ground_state": ["The learned potential PET-OMat, first guess at the structure, which DFT may not use (12 atoms): 6 s on 4 vCPUs (AMD EPYC).", "r²SCAN single point (12 atoms, 48 k-points, spin-polarised): 15 s on 4 vCPUs (AMD EPYC).", "r²SCAN single point, 12 runs (spin-polarised): from 7 s (12 atoms, 160 k-points, light settings) to 60 s (24 atoms, 96 k-points, light settings) on 16 vCPUs (AMD EPYC), summing to 5.3 min.", "r²SCAN relaxation (12 atoms, 160 k-points, spin-polarised, 6 steps): 31 s on 16 vCPUs (AMD EPYC).", "r²SCAN single point with band energies, 4 runs (12 atoms, 432 k-points, spin-polarised): from 24 s (bands at 14 k-points) to 47 s (bands at 168 k-points) on 16 vCPUs (AMD EPYC), summing to 2.0 min.", "Together these used 2.1 vCPU-hours."]}}